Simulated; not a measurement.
{"film": "amorphous InGaZnO₄ of low density (5.24 g/cm³)", "defect": "an oxygen vacancy", "method": "Plane-wave PAW DFT in VASP 6.6.1, with the potentials In_d, Ga_d_GW, Zn, O and H, at 450 eV, in a periodic amorphous cell of about 72 metal atoms, made self-consistent at the one k-point (¼, ¼, ¼). Each run begins with a rough one in PBEsol, which in a charged cell gives a BRMIX warning, as it starts from neutral atoms. Every run is a single point at a structure that r²SCAN relaxed in our DFT code, in a cell that a learned potential had quenched. A defect's structure is a minimum from a search about one site. It needn't be the lowest there, nor its charge the stable one. The cell has one defect for about 100 O, and a uniform background cancels any charge. Its O are matched to the perfect film's by the least movement, which also names any vacant site, and a distance from the defect is from the nearest of that site and its H. r²SCAN and LAK are meta-GGAs, and HSE06 is a screened hybrid. A quadrupole coupling, as NMR sees it, is C_Q = eQV_zz/h, where V_zz is the largest principal value in size of the electric field gradient at the nucleus, with the atoms at rest and no spin. η is that tensor's asymmetry, from 0 to 1, and near 1 the sign of C_Q means little. Q is 2.85783 for ²H, −25.58 for ¹⁷O, 772 for ¹¹⁵In, 107 for ⁷¹Ga and 122 for ⁶⁷Zn, in mb (Pyykkö, Mol. Phys. 116, 1328, 2018), the last good to 8%. The cores are frozen, so their polarisation is left out. The atoms described are any H, any hydroxyl's O, the nearest metal to any H on metal and, where electrons are trapped, the nearby metal or pair of metals whose spheres gain most s electrons in r²SCAN. Beside an H, those must also match the metals that hold the electrons in our DFT code. If that leaves no O or no metal, the most changed one is added, which is that within 4 Å whose 1s level the defect moves most, up or down. In, Ga and Zn count as bonded to O within 2.65, 2.35 and 2.5 Å, and to H within 2.45, 2.2 and 2.25, and H to O within 1.3.", "film's_making": "The film is modelled by 8 cubic, periodic and stoichiometric cells of 168 atoms, with no surface and no hydrogen of their own. A learned potential cooled each from a melt, at 10 K/ps from 1,900 to 700 K, in a swollen box that it then released, which left it less dense, with wider voids. r²SCAN relaxed the cells to zero pressure, though a cube keeps a shear stress of about 1 GPa, and aged them: it put a vacancy (neutral, and +2) or a proton at each O, or a hydride beside each metal atom, relaxed, undid that and relaxed again, and kept any form that was over 0.04 eV lower with no O–O or metal–metal bond. A wider search can still find lower ones. A sputtered or ALD film isn't made so, and its structure may differ.", "known_errors": "Against PySCF's r²SCAN with all electrons in 11 small molecules, the gradients at In, Ga and Zn were on average 10 to 12% too small with the usual potentials, and 2 to 4% with semicore ones, which free the next s and p shells. With either they were about 4% too small at O, and 3% too large at H. In four cells of amorphous InGaZnO₄, semicore potentials raised In's by 10%, Ga's by 9% and Zn's by 4%. No value here is corrected for that. In five defects' cells with the usual potentials, a cutoff of 600 eV or four k-points moved an element's in r²SCAN by under 1% on average. No larger cell was tried, and no second code has repeated a film.", "lab_check": "Against seven measured couplings of Zn, Ga and O in crystalline oxides and hydroxides, r²SCAN's median miss was 20%, which misses our bar of 15%, LAK's 20% and HSE06's 18%. r²SCAN's were 20 to 26% too small at three Ga, 43% at the one Zn, and up to 17% too large at three O. With semicore potentials, which we tried afterwards, its median miss was 18%. We found none at In or H, or in a film.", "series": "Quadrupole couplings: oxygen vacancies in amorphous InGaZnO₄ of low density (5.24 g/cm³)", "cell": {"name": "cell 5, site 98", "atoms_with_no_defect": "In24 Ga24 Zn24 O96", "side_Å": 13.19, "film's_density_g/cm³": 5.24}, "charge": "+2", "metals_about_the_vacant_site_in_the_perfect_film": "InGaZn", "atoms_within_4_Å_of_the_defect_or_described_below,_by_their_numbers_in_this_cell,_xyz_in_Å": "the vacant site: 0.00 0.00 0.00; In 0: 1.08 0.59 -1.88; O 88: 0.44 2.34 -0.88; Zn 48: -0.29 0.29 2.62; O 145: -0.89 -0.32 -2.48; O 121: -1.78 -1.99 -0.59; O 141: 1.04 -2.50 0.39; Ga 32: -2.40 -0.46 -1.36; O 128: -2.53 1.23 -0.62; Zn 57: -1.79 -1.93 1.35; O 134: 1.18 1.43 2.35; O 98: -0.38 -1.62 2.61; Zn 71: 1.05 2.83 1.06; O 154: 1.63 -1.77 -2.19; In 20: -0.31 -2.57 -2.04; O 97: -1.89 1.31 2.40; Ga 30: 1.33 -2.37 2.18; O 158: 3.06 1.00 -1.42; In 21: -1.65 3.08 -0.45; Ga 24: 2.48 -2.47 -0.66; O 164: -3.47 -0.93 1.69", "nuclei": [{"nucleus": "¹⁷O of atom 145", "is": "the most changed O within 4 Å", "neighbours_(and_how_many_O_each_metal_has)": "Ga at 1.89 Å (4 O), In at 2.25 Å (5 O), In at 2.29 Å (5 O), In at 2.36 Å (5 O)", "from_the_defect_Å": 2.66, "in_the_perfect_film": "Ga at 1.86 Å (4 O), In at 2.19 Å (5 O), In at 2.33 Å (5 O), In at 2.36 Å (5 O)", "moved_from_there_Å": 0.17, "in_the_perfect_film_in_r²SCAN": {"C_Q_MHz": 2.29, "η": 0.76}, "C_Q_MHz": {"r²SCAN": -4.4, "LAK": -4.24, "HSE06": -4.55}, "η": {"r²SCAN": 0.77, "LAK": 0.77, "HSE06": 0.75}}, {"nucleus": "⁶⁷Zn of atom 48", "is": "the most changed metal within 4 Å", "neighbours": "O at 1.88, 1.90 and 1.91 Å; nearest metal Zn at 2.79 Å", "from_the_defect_Å": 2.65, "in_the_perfect_film": "O at 1.93, 1.95, 1.95 and 2.01 Å; nearest metal Zn at 2.85 Å", "moved_from_there_Å": 0.71, "in_the_perfect_film_in_r²SCAN": {"C_Q_MHz": 10.5, "η": 0.9}, "C_Q_MHz": {"r²SCAN": 48.8, "LAK": 49.8, "HSE06": 49.5}, "η": {"r²SCAN": 0.2, "LAK": 0.19, "HSE06": 0.22}}], "other_atoms_within_4_Å": {"columns": "the atom (and its neighbours), its distance from the defect in Å, C_Q in MHz in the perfect film in r²SCAN, the same here in r²SCAN, LAK and HSE06, and η here in r²SCAN", "rows": ["In 0 (5 O) 2.24 -244 328 324 349 0.16", "O 88 (In2Zn2) 2.54 -1.93 -2.78 -2.51 -3.01 0.72", "O 121 (In2GaZn) 2.74 4.12 3.40 3.14 3.54 0.42", "O 141 (Ga2) 2.74 5.04 4.48 4.01 4.74 0.58", "Ga 32 (4 O) 2.79 -14.4 29.3 29.3 30.1 0.54", "O 128 (InGa2) 2.89 5.80 5.12 4.78 5.36 0.70", "Zn 57 (4 O) 2.96 -19.7 -17.7 -18.0 -18.6 0.70", "O 134 (Zn3) 2.99 -3.08 4.03 3.64 4.22 0.54", "O 98 (GaZn3) 3.09 2.35 1.86 1.82 1.88 0.86", "Zn 71 (4 O) 3.20 20.4 21.0 21.5 21.6 0.59", "O 154 (In3Ga, was In2Ga) 3.25 3.40 1.58 1.40 1.72 0.45", "In 20 (5 O) 3.29 -155 -189 -186 -199 0.28", "O 97 (InGaZn) 3.32 4.74 4.64 4.28 4.82 0.54", "Ga 30 (4 O) 3.48 12.1 16.9 16.9 17.6 0.27", "O 158 (InGaZn) 3.52 -3.40 -4.51 -4.16 -4.73 0.50", "In 21 (5 O) 3.52 -168 148 147 155 0.92", "Ga 24 (4 O) 3.57 -14.7 -17.3 -17.1 -18.0 0.31", "O 164 (InGaZn) 3.97 3.77 3.87 3.56 4.07 0.70"]}, "run_times": ["r²SCAN ground state, with core levels and field gradients, in VASP, 2 runs (167 to 168 atoms): 570 to 764 s each on 16 vCPUs (Intel Xeon).", "LAK ground state, with core levels and field gradients, in VASP (167 atoms): 835 s on 16 vCPUs (AMD EPYC).", "HSE06 ground state, with core levels and field gradients, in VASP (167 atoms): 3,519 s on 16 vCPUs (Intel Xeon)."]}